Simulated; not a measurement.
{"formula": "ZrNb3C4", "space_group": "Cmmm", "property": "plasma frequency and Fermi velocity", "method": {"name": "r²SCAN", "program": "The DFT code and BoltzTraP2 26.3.1", "known_error": "In our tests on 28 metals, its plasma frequencies missed the measured ones by 13% in the median and were mostly too high, most of all in the magnets Fe and FeSn, at 1.7 and 2.6 times the measured."}, "notes": ["BoltzTraP2 interpolated the bands from 2321 irreducible k-points. The sums over the Fermi surface are at 300 K, without spin–orbit coupling. The plasma frequency is Drude's, unscreened. All electrons are taken to have one mean free path λ, which isn't calculated. Correlations that make electrons heavier are left out."], "structure": {"cell": {"a": 6.421, "b": 9.056, "c": 3.206}, "sites": [["Zr", "2a", 0, 0, 0], ["Nb", "2b", 0.5, 0, 0], ["Nb", "4f", 0.25, 0.25, 0.5], ["C", "4h", 0.2572, 0, 0.5], ["C", "4i", 0, 0.2537, 0]], "relaxed_in": "r²SCAN", "starting_structure": "a calculated one from the Alexandria database"}, "values": {"plasma_frequency_eV": 5.84, "rms_fermi_velocity_1e5_m_per_s": 6.76, "resistivity_times_mean_free_path_1e-16_ohm_m2": 10.2, "lowest_plasma_frequency_eV": 5.77, "highest_plasma_frequency_eV": 5.89, "resistivity_times_mean_free_path_along_best_axis_1e-16_ohm_m2": 9.83, "resistivity_times_mean_free_path_along_worst_axis_1e-16_ohm_m2": 10.7}, "ground_state": {"method": "r²SCAN", "program": "dft", "energy_above_hull_meV_per_atom": 9, "magnetic_order": "none"}, "notes_on_the_results": {"notes": ["The plasma frequency is 5.89 eV along b, 5.88 along a and 5.77 along c, with a root mean square of 5.84. On their own k-mesh, these sums have 0.33 states per eV and atom at the Fermi level.", "The resistivity times λ is 9.83 × 10⁻¹⁶ Ω m² along b, 10.0 along a and 10.7 along c, with a harmonic mean of 10.2."]}, "run_times": {"this_property": ["r²SCAN single point with band energies (8 atoms, 432 k-points, bands at 144 k-points): 17 s on 4 vCPUs (AMD EPYC).", "r²SCAN single point with band energies, 6 runs (8 atoms, 432 k-points): from 7 s (bands at 320 k-points) to 23 s (bands at 2,321 k-points) on 16 vCPUs (AMD EPYC), summing to 67 s.", "BoltzTraP2, band interpolation and Boltzmann transport, 4 runs (8 atoms, 4 bands): from 6 s (144 irreducible k-points) to 32 s (2,321 irreducible k-points) on 4 vCPUs (Intel Xeon), summing to 53 s.", "Together these used 23 vCPU-minutes."]}}